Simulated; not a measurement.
{"formula": "Mg2NiNb2O8", "space_group": "C2/c", "property": "infrared spectrum", "method": {"name": "r²SCAN+U (U = 2.4 eV on Ni), from the harmonic vibrations at Γ and the Born charges, with those charges from Berry phases, and with the electronic permittivity in HSE06", "program": "dft", "known_error": "In our tests of r²SCAN on 200 measured infrared and Raman lines of 41 crystals, half of the frequencies were within 1.6% and nine in ten within 7%, soft ones worst, but no intensity was compared with a measurement; none of those tests was on a magnet."}, "notes": ["In our tests HSE06's electronic permittivity was 5% below the measured one in MnO, and 7 to 25% below PBEsol+U's in four oxides.", "By symmetry, the optical modes are 19Ag + 20Bg, seen in Raman spectra alone; and 18Au + 18Bu, seen in infrared spectra alone.", "Only a few kinds of bond are examined in naming a mode's motion, so it may also stretch others.", "The lines are at their harmonic, transverse frequencies. Stability away from Γ wasn't calculated. Intensities are areas, averaged over directions and for a mole of the formula as it's written. A relative one has the largest as 100, and is null where symmetry forbids the line. Brackets give the direction of the field that is absorbed. Only the main shares of the kinetic energy are given.", "The remaining notes are on the crystal's structure and ground state.", "In our tests on oxides of divalent Mn or Ni, the gap in r²SCAN with a U was mostly too narrow, by up to 1.8 eV.", "r²SCAN+U can choose the wrong magnetic order, or give one to a crystal that really has none."], "caution": "Some of these results are doubtful; see the notes after them.", "structure": {"cell": {"a": 18.766, "b": 5.921, "c": 5.117, "beta": 90.69}, "sites": [["Mg", "8f", 0.2292, 0.1409, 0.253], ["Ni", "4e", 0, 0.1454, 0.25], ["Nb", "8f", 0.1141, 0.3297, 0.7551], ["O", "8f", 0.0581, 0.121, 0.9155], ["O", "8f", 0.0692, 0.3878, 0.4162], ["O", "8f", 0.1868, 0.3964, 0.0415], ["O", "8f", 0.19, 0.145, 0.6142]], "relaxed_in": "r²SCAN+U (U = 2.4 eV on Ni)", "starting_structure": "a calculated one from the Materials Project"}, "values": {"infrared_active_lines": 36, "strongest_line_cm-1": 671, "its_intensity_km_per_mol": 1701, "total_intensity_km_per_mol": 13064, "highest_polar_longitudinal_frequency_cm-1": 868, "lines": [{"frequency_cm-1": 108, "symmetry": "Au (∥ b)", "relative_intensity": 0, "raman_active": false, "kinetic_energy": "Nb 48%, Mg 27%"}, {"frequency_cm-1": 109, "symmetry": "Ag", "relative_intensity": null, "raman_active": true, "kinetic_energy": "Nb 73%, O 20%"}, {"frequency_cm-1": 114, "symmetry": "Bg", "relative_intensity": null, "raman_active": true, "kinetic_energy": "Nb 65%, O 28%"}, {"frequency_cm-1": 129, "symmetry": "Bu (⊥ b)", "relative_intensity": 1, "raman_active": false, "kinetic_energy": "O 39%, Ni 26%, Mg 20%"}, {"frequency_cm-1": 152, "symmetry": "Bg", "relative_intensity": null, "raman_active": true, "kinetic_energy": "Nb 71%, O 16%"}, {"frequency_cm-1": 158, "symmetry": "Ag", "relative_intensity": null, "raman_active": true, "kinetic_energy": "Nb 42%, Ni 37%, O 17%"}, {"frequency_cm-1": 170, "symmetry": "Au (∥ b)", "relative_intensity": 3, "raman_active": false, "kinetic_energy": "O 44%, Mg 26%, Ni 17%"}, {"frequency_cm-1": 174, "symmetry": "Bg", "relative_intensity": null, "raman_active": true, "kinetic_energy": "Ni 78%"}, {"frequency_cm-1": 188, "symmetry": "Bu (⊥ b)", "relative_intensity": 7, "raman_active": false, "kinetic_energy": "Ni 40%, Nb 36%, O 23%"}, {"frequency_cm-1": 193, "symmetry": "Bu (⊥ b)", "relative_intensity": 14, "raman_active": false, "kinetic_energy": "Nb 41%, O 23%, Mg 23%"}, {"frequency_cm-1": 199, "symmetry": "Ag", "relative_intensity": null, "raman_active": true, "kinetic_energy": "Mg 56%, O 19%, Nb 18%"}, {"frequency_cm-1": 206, "symmetry": "Bu (⊥ b)", "relative_intensity": 1, "raman_active": false, "kinetic_energy": "O 42%, Ni 33%, Nb 18%"}, {"frequency_cm-1": 206, "symmetry": "Bg", "relative_intensity": null, "raman_active": true, "kinetic_energy": "O 45%, Mg 29%"}, {"frequency_cm-1": 210, "symmetry": "Bg", "relative_intensity": null, "raman_active": true, "kinetic_energy": "Ni 42%, O 28%, Nb 25%"}, {"frequency_cm-1": 215, "symmetry": "Ag", "relative_intensity": null, "raman_active": true, "kinetic_energy": "Nb 45%, O 28%, Mg 21%"}, {"frequency_cm-1": 226, "symmetry": "Ag", "relative_intensity": null, "raman_active": true, "kinetic_energy": "Ni 44%, Nb 31%, O 22%"}, {"frequency_cm-1": 228, "symmetry": "Au (∥ b)", "relative_intensity": 3, "raman_active": false, "kinetic_energy": "Ni 44%, Nb 34%, O 17%"}, {"frequency_cm-1": 238, "symmetry": "Au (∥ b)", "relative_intensity": 0, "raman_active": false, "kinetic_energy": "Mg 46%, O 30%, Nb 25%"}, {"frequency_cm-1": 252, "symmetry": "Bg", "relative_intensity": null, "raman_active": true, "kinetic_energy": "O 45%, Mg 29%, Nb 22%"}, {"frequency_cm-1": 255, "symmetry": "Bu (⊥ b)", "relative_intensity": 42, "raman_active": false, "kinetic_energy": "O 76%"}, {"frequency_cm-1": 259, "symmetry": "Bu (⊥ b)", "relative_intensity": 43, "raman_active": false, "kinetic_energy": "O 55%, Mg 22%"}, {"frequency_cm-1": 260, "symmetry": "Au (∥ b)", "relative_intensity": 14, "raman_active": false, "kinetic_energy": "O 73%, Mg 15%"}, {"frequency_cm-1": 270, "symmetry": "Au (∥ b)", "relative_intensity": 1, "raman_active": false, "kinetic_energy": "Nb 55%, O 22%"}, {"frequency_cm-1": 272, "symmetry": "Ag", "relative_intensity": null, "raman_active": true, "kinetic_energy": "O 83%"}, {"frequency_cm-1": 275, "symmetry": "Bg", "relative_intensity": null, "raman_active": true, "kinetic_energy": "Ni 36%, O 27%, Nb 23%"}, {"frequency_cm-1": 289, "symmetry": "Bu (⊥ b)", "relative_intensity": 26, "raman_active": false, "kinetic_energy": "O 64%, Ni 16%"}, {"frequency_cm-1": 289, "symmetry": "Ag", "relative_intensity": null, "raman_active": true, "kinetic_energy": "Mg 48%, O 44%"}, {"frequency_cm-1": 301, "symmetry": "Ag", "relative_intensity": null, "raman_active": true, "kinetic_energy": "O 83%"}, {"frequency_cm-1": 301, "symmetry": "Bg", "relative_intensity": null, "raman_active": true, "kinetic_energy": "O 84%"}, {"frequency_cm-1": 304, "symmetry": "Au (∥ b)", "relative_intensity": 14, "raman_active": false, "kinetic_energy": "O 93%"}, {"frequency_cm-1": 320, "symmetry": "Bu (⊥ b)", "relative_intensity": 17, "raman_active": false, "kinetic_energy": "O 70%, Mg 26%"}, {"frequency_cm-1": 330, "symmetry": "Au (∥ b)", "relative_intensity": 0, "raman_active": false, "kinetic_energy": "Mg 46%, O 40%"}, {"frequency_cm-1": 336, "symmetry": "Ag", "relative_intensity": null, "raman_active": true, "kinetic_energy": "O 85%"}, {"frequency_cm-1": 343, "symmetry": "Au (∥ b)", "relative_intensity": 0, "raman_active": false, "kinetic_energy": "O 66%, Mg 25%"}, {"frequency_cm-1": 344, "symmetry": "Bg", "relative_intensity": null, "raman_active": true, "kinetic_energy": "O 66%, Mg 18%"}, {"frequency_cm-1": 346, "symmetry": "Ag", "relative_intensity": null, "raman_active": true, "kinetic_energy": "O 71%, Mg 24%"}, {"frequency_cm-1": 350, "symmetry": "Bu (⊥ b)", "relative_intensity": 39, "raman_active": false, "kinetic_energy": "O 74%, Ni 16%"}, {"frequency_cm-1": 353, "symmetry": "Bg", "relative_intensity": null, "raman_active": true, "kinetic_energy": "O 79%"}, {"frequency_cm-1": 364, "symmetry": "Ag", "relative_intensity": null, "raman_active": true, "kinetic_energy": "Mg 64%, O 30%"}, {"frequency_cm-1": 380, "symmetry": "Bg", "relative_intensity": null, "raman_active": true, "kinetic_energy": "O 66%, Mg 23%"}, {"frequency_cm-1": 381, "symmetry": "Au (∥ b)", "relative_intensity": 13, "raman_active": false, "kinetic_energy": "O 60%, Mg 39%"}, {"frequency_cm-1": 388, "symmetry": "Bu (⊥ b)", "relative_intensity": 5, "raman_active": false, "kinetic_energy": "O 47%, Mg 32%, Nb 19%"}, {"frequency_cm-1": 408, "symmetry": "Au (∥ b)", "relative_intensity": 27, "raman_active": false, "kinetic_energy": "O 82%"}, {"frequency_cm-1": 420, "symmetry": "Bg", "relative_intensity": null, "raman_active": true, "kinetic_energy": "O 54%, Mg 41%"}, {"frequency_cm-1": 425, "symmetry": "Ag", "relative_intensity": null, "raman_active": true, "kinetic_energy": "O 86%"}, {"frequency_cm-1": 426, "symmetry": "Ag", "relative_intensity": null, "raman_active": true, "kinetic_energy": "O 82%"}, {"frequency_cm-1": 439, "symmetry": "Bu (⊥ b)", "relative_intensity": 52, "raman_active": false, "kinetic_energy": "O 71%, Mg 25%"}, {"frequency_cm-1": 446, "symmetry": "Au (∥ b)", "relative_intensity": 23, "raman_active": false, "kinetic_energy": "O 92%"}, {"frequency_cm-1": 461, "symmetry": "Bg", "relative_intensity": null, "raman_active": true, "kinetic_energy": "O 55%, Mg 42%"}, {"frequency_cm-1": 480, "symmetry": "Ag", "relative_intensity": null, "raman_active": true, "kinetic_energy": "O 96%", "motion": "stretches Nb–O"}, {"frequency_cm-1": 481, "symmetry": "Bu (⊥ b)", "relative_intensity": 24, "raman_active": false, "kinetic_energy": "O 74%, Mg 19%"}, {"frequency_cm-1": 481, "symmetry": "Bg", "relative_intensity": null, "raman_active": true, "kinetic_energy": "O 59%, Mg 33%"}, {"frequency_cm-1": 489, "symmetry": "Bu (⊥ b)", "relative_intensity": 96, "raman_active": false, "kinetic_energy": "O 87%", "motion": "stretches Nb–O"}, {"frequency_cm-1": 495, "symmetry": "Au (∥ b)", "relative_intensity": 24, "raman_active": false, "kinetic_energy": "O 72%, Mg 28%"}, {"frequency_cm-1": 497, "symmetry": "Bg", "relative_intensity": null, "raman_active": true, "kinetic_energy": "O 91%"}, {"frequency_cm-1": 502, "symmetry": "Bu (⊥ b)", "relative_intensity": 8, "raman_active": false, "kinetic_energy": "Mg 53%, O 45%"}, {"frequency_cm-1": 532, "symmetry": "Ag", "relative_intensity": null, "raman_active": true, "kinetic_energy": "O 85%", "motion": "stretches Nb–O"}, {"frequency_cm-1": 533, "symmetry": "Au (∥ b)", "relative_intensity": 20, "raman_active": false, "kinetic_energy": "O 96%", "motion": "stretches Nb–O"}, {"frequency_cm-1": 542, "symmetry": "Bg", "relative_intensity": null, "raman_active": true, "kinetic_energy": "O 76%, Mg 21%"}, {"frequency_cm-1": 544, "symmetry": "Bu (⊥ b)", "relative_intensity": 19, "raman_active": false, "kinetic_energy": "O 82%"}, {"frequency_cm-1": 545, "symmetry": "Ag", "relative_intensity": null, "raman_active": true, "kinetic_energy": "O 82%, Mg 17%"}, {"frequency_cm-1": 584, "symmetry": "Bg", "relative_intensity": null, "raman_active": true, "kinetic_energy": "O 88%", "motion": "stretches Nb–O"}, {"frequency_cm-1": 593, "symmetry": "Bg", "relative_intensity": null, "raman_active": true, "kinetic_energy": "O 95%", "motion": "stretches Nb–O"}, {"frequency_cm-1": 594, "symmetry": "Au (∥ b)", "relative_intensity": 42, "raman_active": false, "kinetic_energy": "O 93%", "motion": "stretches Nb–O"}, {"frequency_cm-1": 599, "symmetry": "Ag", "relative_intensity": null, "raman_active": true, "kinetic_energy": "O 90%", "motion": "stretches Nb–O"}, {"frequency_cm-1": 600, "symmetry": "Bu (⊥ b)", "relative_intensity": 30, "raman_active": false, "kinetic_energy": "O 87%", "motion": "stretches Nb–O"}, {"frequency_cm-1": 606, "symmetry": "Au (∥ b)", "relative_intensity": 10, "raman_active": false, "kinetic_energy": "O 93%", "motion": "stretches Nb–O"}, {"frequency_cm-1": 671, "symmetry": "Bu (⊥ b)", "relative_intensity": 100, "raman_active": false, "kinetic_energy": "O 91%", "motion": "stretches Nb–O"}, {"frequency_cm-1": 681, "symmetry": "Au (∥ b)", "relative_intensity": 14, "raman_active": false, "kinetic_energy": "O 85%", "motion": "stretches Nb–O"}, {"frequency_cm-1": 697, "symmetry": "Bg", "relative_intensity": null, "raman_active": true, "kinetic_energy": "O 89%", "motion": "stretches Nb–O"}, {"frequency_cm-1": 773, "symmetry": "Ag", "relative_intensity": null, "raman_active": true, "kinetic_energy": "O 90%", "motion": "stretches Nb–O"}, {"frequency_cm-1": 783, "symmetry": "Au (∥ b)", "relative_intensity": 27, "raman_active": false, "kinetic_energy": "O 97%", "motion": "stretches Nb–O"}, {"frequency_cm-1": 802, "symmetry": "Bg", "relative_intensity": null, "raman_active": true, "kinetic_energy": "O 96%", "motion": "stretches Nb–O"}, {"frequency_cm-1": 813, "symmetry": "Bu (⊥ b)", "relative_intensity": 8, "raman_active": false, "kinetic_energy": "O 89%", "motion": "stretches Nb–O"}, {"frequency_cm-1": 860, "symmetry": "Ag", "relative_intensity": null, "raman_active": true, "kinetic_energy": "O 87%", "motion": "stretches Nb–O"}]}, "ground_state": {"method": "r²SCAN+U", "program": "dft", "energy_above_hull_meV_per_atom": 26, "magnetic_order": "ferromagnetic", "kind_of_order_is_decided_in_this_method": false}, "notes_on_the_results": {"notes": ["The second strongest line, at 489 cm⁻¹, is 96% as strong as the strongest, so a small error could make them change places.", "The Born charges, as means over directions and each element's atoms, are 2.29 for Mg, 2.47 for Ni, 5.62 for Nb and −2.29 for O. A line's dipole needn't follow from the mean Born charges, since their principal values run from 1.92 to 2.75 for Mg and from −4.06 to −0.96 for O.", "The remaining notes are on the crystal's structure and ground state.", "The magnetic order is undecided, since the lowest states are too close to rank with confidence."]}, "run_times": {"this_property": ["r²SCAN+U finite-difference Γ-point phonons with their ground state (26 atoms, 36 k-points, spin-polarised): 15 min on 16 vCPUs (AMD EPYC).", "r²SCAN+U single point with Berry-phase polarisation (26 atoms, 80 k-points, spin-polarised): 3.5 min on 4 vCPUs (Intel Xeon 6975P-C).", "r²SCAN+U single point with Berry-phase polarisation, 23 runs (26 atoms, 80 k-points, spin-polarised): 78 s to 5.8 min each on 16 vCPUs, summing to 53 min.", "r²SCAN+U single point with Berry-phase polarisation, 16 runs (26 atoms, 80 k-points, spin-polarised): 17 to 18 s each on one H100 GPU, summing to 4.6 min.", "HSE06 single point (26 atoms, 15 k-points, spin-polarised): 24 s on 16 vCPUs (AMD EPYC).", "HSE06 DFPT permittivity and Born charges with their ground state (26 atoms, 15 k-points, spin-polarised): 7.8 min on 32 vCPUs (AMD EPYC).", "Together these used 23 vCPU-hours and 4.6 min of an H100."]}}